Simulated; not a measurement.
{"formula": "ZnBeSe2", "space_group": "Pmc2_1", "property": "surface energy and band edges", "of": {"face": "(1 0 0)", "terminations": ["BeSe, with ZnSe at 1.90 Å beneath it as cut", "ZnSe, with BeSe at 1.90 Å beneath it as cut"]}, "method": {"name": "r²SCAN on a slab, with HSE06 for the band edges that are marked so", "program": "dft", "known_error": "In our tests on ten faces, ionisation energies were on average 0.4 eV off in HSE06 and 0.8 in r²SCAN, and up to 1.1 and 1.7 too low (MgO), and seven faces' affinities 0.3 and 0.4 eV off on average, and up to 0.9 and 1.2; the surface energy is untested."}, "notes": ["The cut breaks 4.8 Be–Se (2.27 Å) and 4.8 Zn–Se (2.43 Å) bonds per nm², for the two new faces together.", "The slab's two sides differ, so its energy and stress are their means, and any pair of numbers is in the order of the terminations.", "The slab is bare and stoichiometric. A learned potential (PET-OMat) chose its cut and starting positions, from which r²SCAN relaxed it, with its middle held. A reconstruction may have been missed.", "The remaining notes are on the crystal's structure and ground state.", "The gap in r²SCAN is typically 20 to 30% too narrow, by our tests."], "values": {"mean_surface_energy_J_per_m2": 0.4, "ionisation_energy_eV": [5.99, 5.74], "electron_affinity_eV": [3.01, 2.76], "ionisation_energy_hse06_eV": [6.32, 6.02], "electron_affinity_hse06_eV": [2.85, 2.55], "mean_tensile_surface_stress_averaged_over_directions_N_per_m": 0.3, "outer_atoms_move_out_from_slab_middle_A": [{"Be": -0.48, "Se": 0.17}, {"Zn": -0.43, "Se": 0.06}]}, "structure": {"cell": {"a": 3.802, "b": 6.64, "c": 6.288}, "sites": [["Zn", "2a", 0, 0.171, 0], ["Be", "2b", 0.5, 0.3395, 0.4964], ["Se", "2a", 0, 0.1822, 0.3883], ["Se", "2b", 0.5, 0.3525, 0.8543]], "relaxed_in": "r²SCAN", "starting_structure": "a calculated one from the Alexandria database", "slab": {"atoms": 40, "thickness_A": 19.0, "surface_cell": {"a": 6.29, "b": 6.64, "gamma": 90.0}}}, "ground_state": {"method": "r²SCAN", "program": "dft", "energy_above_hull_meV_per_atom": 23, "magnetic_order": "none"}, "run_times": {"this_property": ["The learned potential PET-OMat, first guess at the structure, which DFT may not use (8 atoms): 8 s on 4 vCPUs (AMD EPYC).", "The learned potential PET-OMat, screening and relaxations of candidate slabs, 3 runs (at most 128 atoms): from 19 s (1 face) to 3.9 min (13 faces) on 16 vCPUs, summing to 4.7 min.", "r²SCAN single point, 3 runs (cell with vacuum): from 14 s to 40 s (both of those: 40 atoms, 16 k-points) on 16 vCPUs, summing to 90 s.", "r²SCAN single point, 13 runs: from 11 s (8 atoms, 112 k-points) to 68 s (24 atoms, 16 k-points, cell with vacuum) on 4 vCPUs (Intel Xeon), summing to 7.5 min.", "r²SCAN relaxation in a fixed cell, 6 runs (cell with vacuum): from 15 s (24 atoms, 15 k-points, 4 steps) to 31 s (48 atoms, 9 k-points, 6 steps) on 16 vCPUs (Intel Xeon), summing to 2.5 min.", "r²SCAN relaxation in a fixed cell, 2 runs (16 atoms, 15 k-points, cell with vacuum, 4 steps): 28 to 36 s each on 4 vCPUs (Intel Xeon).", "r²SCAN single point with band energies, 4 runs (cell with vacuum): from 29 s (24 atoms, 24 k-points, bands at 26 k-points) to 89 s (48 atoms, 12 k-points, bands at 16 k-points) on 16 vCPUs (Intel Xeon), summing to 4.0 min.", "r²SCAN single point with band energies (8 atoms, 54 k-points, bands at 1 k-point): 8 s on 4 vCPUs (Intel Xeon).", "HSE06 single point with band energies (8 atoms, 54 k-points, bands at 3 k-points): 13 s on 16 vCPUs (Intel Xeon).", "HSE06 single point, 4 runs (cell with vacuum): from 10 s (24 atoms, 4 k-points) to 59 s (32 atoms, 4 k-points) on 16 vCPUs, summing to 2.6 min.", "Together these used 4.7 vCPU-hours.", "These runs were for 4 cuts of its faces together."]}}